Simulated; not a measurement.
{"formula": "BaMgTe2O7", "space_group": "Ama2", "property": "point defect", "of": {"defect": "Te vacancy", "site": ["Te", "4b", 0.25, 0.4263, 0.2553]}, "method": {"name": "r²SCAN supercell at one k-point, searched from several starting structures in PBEsol, corrected for its size, and set against HSE06's band edges", "program": "VASP 6.6.1, with our DFT code for the band edges and the permittivity, and pydefect 0.10.1 for the correction", "known_error": "Seven anion vacancies' levels were 0.6 eV from measured ones on average; formation energies were 0.5 eV off for Schottky and Frenkel pairs, nearly all in halides, and a like calculation of neutral oxygen vacancies was 0.8 eV off."}, "notes": ["Charges from +4 to −2 were calculated, in a supercell of 88 atoms whose images lie 10.1 Å apart. There, at one mean-value k-point, away from Γ, VASP relaxed 26 defect structures with PBEsol, and then, with r²SCAN, the best at each charge that the defect held. A relaxation stops, often at its first step in the second functional, once it is predicted to gain under 4 meV more in the first or 8 meV in the second, and that gain is counted. One that runs out of steps may have up to 50 meV left. The size correction (after Kumagai and Oba) uses a static permittivity of 9.1 to 18.9 by axis.", "O₂ is taken as no richer than at 1000 K and 1 bar, and all else is at 0 K.", "The remaining notes are on the crystal's structure and ground state.", "The gap in r²SCAN is typically 20 to 30% too narrow, by our tests."], "caution": "Some of these results are doubtful; see the notes after them.", "structure": {"cell": {"a": 5.579, "b": 15.279, "c": 7.324}, "sites": [["Ba", "4b", 0.25, 0.2088, 0], ["Mg", "4b", 0.25, 0.1175, 0.4856], ["Te", "4b", 0.25, 0.4221, 0.7383], ["Te", "4b", 0.25, 0.4263, 0.2553], ["O", "4a", 0, 0, 0.125], ["O", "4b", 0.25, 0.364, 0.4975], ["O", "4b", 0.25, 0.4857, 0.9641], ["O", "8c", 0.0057, 0.1439, 0.6879], ["O", "8c", 0.0061, 0.3444, 0.8089]], "relaxed_in": "r²SCAN", "starting_structure": "a measured one from the Crystallography Open Database"}, "values": {"host_band_gap_eV": 3.81, "stable_charges": [3, 2, 1, 0], "further_charges_may_be_stable": true, "transition_levels": [{"charges": "+3/+2", "above_valence_band_eV": 0.5, "below_conduction_band_eV": 3.31}, {"charges": "+2/+1", "above_valence_band_eV": 0.59, "below_conduction_band_eV": 3.22}, {"charges": "+1/0", "above_valence_band_eV": 1.67, "below_conduction_band_eV": 2.15}], "formation_energy_with_fermi_level_at_valence_band_top_eV": {"+3": 2.16, "+2": 2.66, "+1": 3.25, "0": 4.91}, "formation_energy_with_fermi_level_in_mid_gap_eV": 4.91, "growth_for_these_energies": {"favours_the_defect": "most", "chemical_potentials_from_elements_at_0_K_eV": {"Te": -1.3}, "in_equilibrium_with": ["O₂ gas at 1000 K and 1 bar", "solid Mg₃TeO₆ from the Materials Project", "solid Ba₂MgTeO₆ from OQMD"]}, "opposite_growth": {"chemical_potentials_from_elements_at_0_K_eV": {"Te": -0.7}, "in_equilibrium_with": ["solid Ba₃Te₄O₁₁ from the Materials Project", "solid Mg₃TeO₆ from the Materials Project", "solid Mg₂Te₃O₈ from the Materials Project"], "adds_to_formation_energy_eV": 0.59}, "unpaired_electrons": {"+3": 1, "+2": 2, "+1": 1, "0": 0}, "capture_of_a_carrier": {"charge_before": 1, "captures": "electron", "zero_phonon_line_eV": 2.15, "relaxation_energy_eV": 0.93, "mean_phonon_energy_meV": 75, "huang_rhys_factor": null, "classical_barrier_to_nonradiative_capture_eV": 0.4, "emission_peak_if_radiative_eV": 1.22, "emission_width_at_300_K_eV": 0.66}}, "ground_state": {"method": "r²SCAN", "program": "our DFT code", "energy_above_hull_meV_per_atom": 0, "magnetic_order": "none"}, "notes_on_the_results": {"notes": ["Aligned by the mean electrostatic potential, HSE06's valence-band top lies 0.85 eV below r²SCAN's, and its conduction-band bottom 0.30 eV above r²SCAN's, whose gap is 2.66 eV with the supercell's settings. These values leave out spin–orbit coupling, which hardly changes the ground state's gap. Unless it is said below, a deep level stays put while those edges move, so its depth changes by that edge's shift.", "At a charge of 0, one O atom nearby moves 1.9 Å, into the empty site, and then has 2 O at 1.41 to 1.51 Å. At a charge of +1, with one unpaired electron and 85% of the atoms' spin on two O, one O atom nearby moves 2.0 Å, into the empty site, and then has 2 O at 1.33 to 1.47 Å. At a charge of +2, with two unpaired electrons and 77% of the atoms' spin on three O, one O atom nearby moves 2.2 Å, into the empty site, and then has 2 O at 1.32 to 1.44 Å. At a charge of −2, one O atom nearby moves 1.7 Å, and then has 2 O at 1.47 Å, while one other O atom moves 0.9 Å. At a charge of +3, with one unpaired electron and 84% of the atoms' spin on three O, one O atom nearby moves 1.8 Å, into the empty site, and then has 1 O at 1.33 Å, while one other O atom moves 1.0 Å, and 4 atoms have between them formed 2 O–O bonds of 1.24 to 1.33 Å.", "At a charge of +1 the defect can capture an electron from the conduction-band bottom, which frees 2.15 eV. The atoms then move, by 3.8 amu^½ Å in mass-weighted distance, and give 0.93 eV to phonons, so the emission peaks at 1.22 eV. Of that relaxation, 0.33 eV is the correction for the cell's size, mostly for the ions' polarisation beyond it. The motion and its forces are only those within the cell. By the forces that set off that motion, the phonons' mean energy is 75 meV, and so the Huang–Rhys factor is 12. That makes the band 0.62 eV wide at half its height in the cold, and 0.66 eV at 300 K. The two states' parabolas cross 0.40 eV up, which is the classical barrier to capture without light. Any error in HSE06's gap passes into these energies. Stiff modes rule the phonons' mean energy, and far softer ones the atoms' motion, so that Huang–Rhys factor can't be trusted. The electron is taken from its band's edge, though by this method it first traps itself in this crystal, by 0.67 eV, which would lower the zero-phonon line by as much. In our tests in GaN, this method's emission peaks were 0.15 to 0.9 eV too low.", "It didn't settle on every site, so a lower one may have been missed.", "At a charge of −2, but for the move of the conduction-band bottom to HSE06's, electrons are bound hardly more deeply than in the perfect crystal, if at all, and may lie on the host. So that charge isn't counted. A separate search, for the crystal's doping limits, found this defect lower, with a formation energy at the valence-band top of 10.74 eV at a charge of −2, 14.15 eV at −3, 18.33 eV at −4, 21.19 eV at −5 and 25.60 eV at −6, though perhaps on another site. So a stable charge or a level may be missing or wrong here. Whether a charge more negative than 0 is stable isn't known, since that turns on an energy that this method can't give.", "These numbers aren't settled, and are only for information. With the Fermi level at the valence-band top, the formation energy came out at 8.16 eV at a charge of −1 and 11.20 eV at −2. Counted from the valence-band top, the runs put the level (0/−2) at 3.14 eV.", "With the Fermi level at the valence-band top, the formation energy is 4.36 eV at a charge of +4. By these runs that charge is never stable, and in a larger cell the defect may not keep it.", "The level (+3/+2) lies inside r²SCAN's own valence band, and would leave the gap if it moved with that edge to HSE06's. The level (+2/+1) lies inside r²SCAN's own valence band, and would leave the gap if it moved with that edge to HSE06's. By this method, the last hole at a charge of +3 and +2 is bound hardly more deeply, if at all, than one that traps itself in the perfect crystal, which gains 0.63 eV with its self-interaction avoided. So it may belong or pass to the host, and those charges may not be stable. The charge +2 is stable by only 0.04 eV, which is within this method's error, so it may not be stable at all. Each charge's spin was chosen at a k-point that splits degenerate levels, and in PBEsol unless another came close there, so a higher one may be the true one. Only the nearest neighbours are listed, so longer bonds may be left out. HSE06 often makes so wide a gap too narrow, by a few tenths of an eV or, in the widest, by over 2 eV, so levels may lie further from one edge or both than is given, and one just inside the true gap may be missed. The edges' error also passes into the formation energies of charged states, and of those with a shallow or localised carrier."]}, "run_times": {"this_property": ["Our DFT code, r²SCAN single point (22 atoms, 36 k-points): 17 s on 4 vCPUs (AMD EPYC).", "Our DFT code, HSE06 single point with band energies (22 atoms, 36 k-points, bands at 1 k-point): 2.0 min on 16 vCPUs (AMD EPYC).", "Our DFT code, r²SCAN single point with band energies (22 atoms, 64 k-points, bands at 4 k-points): 23 s on 4 vCPUs (AMD EPYC).", "Our DFT code, r²SCAN DFPT Γ-point phonons, permittivity and Born charges with their ground state (22 atoms, 48 k-points, further k-points of its own for the field's response): 2.4 min on 16 vCPUs (AMD EPYC).", "pydefect, finite-size charge corrections, 30 runs: 2 to 4 s each on 4 vCPUs (AMD EPYC), summing to 79 s.", "Its runs, timed or not, include those on the perfect crystal, and any on an element, but not those behind its hull of competing phases."]}}